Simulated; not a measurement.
{"title": "H• breaking the last Ge–Si back bond of (*Si)GeH₂Cl, from the Ge side, on Si(111), with one H on each top Si atom", "sort": "a radical's attack on the last back bond", "process": "chemical etching, by neutral molecules or atoms in a vacuum, with no ions, light or solvent", "equation": "(*Si)GeH₂Cl + H(g) → *Si• + GeH₃Cl(g)", "notation": "A star marks an atom that is bound to the rest of the solid, a dot a dangling bond, and (g) one molecule or atom in the gas.", "surface": "Si(111), with one H on each top Si atom. In place of one H, a further Ge atom with H, H and Cl was bound to the surface.", "molecules": ["H, hydrogen atom"], "series": [{"series": "A radical breaks one of a surface atom's bonds (the etchant: H; the surface: Si(111), with one H on each top Si atom; the site: 1; the bond: to *Si (a back bond); the atom's bonds to the solid: 1; the atom that the radical attacks: the reacting one; the added atom: Ge)", "what_changes": "the atom's end groups", "here": "H₂Cl"}], "method": {"slab": "The slab was cut from the bulk crystal, with 3 bilayers and an H-capped back. The lowest bilayer and its H are held. For this record DFT relaxed all but the 27 held atoms of the slab's 75 (GeSi₅₄H₁₉Cl), in a periodic cell of 11.53 by 11.53 Å at 120° (1.15 nm²) that is 27.5 Å high. The cell's sides and the held atoms' places were set beforehand, with our DFT code, another plane-wave PAW code.", "dft": "Plane-wave PAW DFT in VASP 6.6.1, with a cutoff of 500 eV, a 2×2 mesh of k-points shifted from Γ by 0.5 and 0.5 of a step, Gaussian smearing of 0.01 eV and a dipole correction. Each gas is one molecule in a box, at the same cutoff. The PAW datasets are VASP's Cl_h, Ge_d, H_GW and Si, whose projectors are applied in real space on slabs. Structures were converged on r²SCAN+rVV10's own forces, to 0.03 eV/Å unless a doubt says otherwise, by our optimiser, in which a learned potential only chooses the next point. Each energy is then a single point from a fresh start, with its total moment held at a whole number. Where a closed shell on a slab had orbitals that polarise easily, or a narrow gap, a start with opposed moments was tried too, and a triplet if that won, if the gap was narrow or, in r²SCAN+rVV10, if one atom had filled and empty levels close together. A molecule with a small gap was tried at other total moments. Other methods began from r²SCAN+rVV10's moments, and on a slab kept an open shell's total. The lowest state is given, and that search can miss a lower one. The values in HSE06-D3(BJ), rev-vdW-DF2 and RPBE are such single points on r²SCAN+rVV10's structures, and not those methods' own minima or saddles. RPBE has no dispersion term, so can put a state that dispersion binds, as it does a large adsorbed molecule, far too high. Short launches in RPBE start each run, seed its spins, and print the charges of r²SCAN+rVV10's orbitals, which they then hold still. Their energies and forces, of which VASP can warn, aren't used. HSE06's exact exchange is on VASP's coarser grid (PRECFOCK = Fast), which by an estimate puts about 1% of such cases off by 0.02 to 0.05 eV, or over 10% of a small value.", "search": "Paths were searched with the potential PET-MAD (PET-MAD-S 1.6, learned from r²SCAN without spin), with D3(BJ) added. From 1 choice of reacting atoms it relaxed 80 poses with the bonds half made, tried to climb from 3 of them to saddles, and drove the bonds from 10 other starts, and found 9 paths, repeats included. The lowest paths, if any, were then tried in DFT. A lower path, or another reaction altogether, may exist. Any barrier between the gas and the path's start wasn't searched for in DFT. Beside those counts, a second search from 22 new starts, with another learned potential, offered DFT one further path. Paths that begin after some other reaction were refused. The lowest product was also sought by a second search, from new starts. Those searches gave DFT a path over a saddle, with its top at +0.06 eV from the reactants apart in r²SCAN+rVV10. In a further try DFT led the etchant to the bond along 5 open lines, which PET-MAD had helped to choose. On a line, one of the etchant's atoms was held near points 0.2 Å apart while the rest relaxed roughly, and was then let go. Saddles were sought freely from the humps of any line that ended as asked. Of 5 starts, 3 gave the step's new bonds with no other change, and 2 took the etchant to another atom or bond. The path that is given came from that try.", "clusters": "A value “on a cluster” is the slab's in HSE06-D3(BJ), plus the named method's less HSE06-D3(BJ)'s on H12ClGeSi4, which is cut from each structure around the reacting atoms, with H on its 9 cut bonds. A gas is its own cluster. Those runs are PySCF's, all-electron and scalar-relativistic (X2C), with density fitting and no counterpoise correction. The functionals are in x2c-TZVPPall with added diffuse functions, and the VV10 and rVV10 terms are evaluated on densities that were converged without them. CCSD(T) is on restricted Hartree–Fock orbitals in x2c-TZVPPall, with a frozen core, and without the empty natural orbitals that MP2 and HSE06 hardly fill. MP2 adds those orbitals and the step to x2c-QZVPPall with diffuse functions, without extrapolating. Whatever the cluster leaves out, such as most of a molecule's binding by dispersion, stays the hybrid's. As a test of the cut, the change from r²SCAN+rVV10 to HSE06-D3(BJ) in the reaction energy differs by 0.04 eV between cluster and slab, or 6% of that value. In six steps of deposition, ωB97M-V's values on a cluster lay a mean 0.07 eV (6%) from its values on the whole slab in our DFT code, mostly binding more, and 0.19 eV (25%) for one adsorption.", "zero_point_terms": "They are harmonic, from the vibrations of 9 atoms at and around the reacting bonds, with all the others held. DFT's are from central differences of 0.03 Å, which soften the turning of an X–H, so that a free H₂'s or HF's reads up to about 200i cm⁻¹. "}, "known_errors": ["For five abstractions of H from silanes and germane by H or Br atoms in the gas, whose measured activation energies are 0.03 to 0.22 eV, r²SCAN+rVV10 and HSE06-D3(BJ) gave no barrier, and CCSD(T) on r²SCAN+rVV10's paths was 67% too low, so all missed our mark. The highest step of one atom's removal didn't predict the measured activation energies of eight whole etches of Si and SiO₂, and missed our mark. Three of those, all by halogens or their atoms, had a stage for which no path to a stable product was found, and the other five were off by 0.8 eV on average (about 80%). These checks, and any counts of repeated searches, are from calculations in our DFT code, another code. The quickest 26 of 28 steps that were searched afresh in both codes had the same sort of outcome, though in one a search found only a part of the path. Their r²SCAN+rVV10 barriers and other energies differed by a mean 0.018 eV (under 2%), and by at most 0.05 eV but for two reaction energies (0.13 and 0.28 eV), whose searches probably found different products. The other 2 weren't compared.", "In a random 44 steps with a whole barrier, a harder search from another seed moved that by a mean 0.04 eV (3%), and lowered no highest saddle by over 0.05 eV, but in two it found only a barrier 0.3 or 0.5 eV (5 or 48%) higher. Of eight with a partial or stray path, it lowered one by 1.05 eV (75% of those barriers' mean). Of 11 with no barrier, it gave a saddle in one. ", "Energies are electronic ones, extrapolated to no smearing, with no zero-point, thermal or entropy terms and no spin–orbit coupling. They hold for this slab and coverage, and the slab's size wasn't varied for this case."], "doubts": ["Semilocal DFT spreads an unpaired electron too widely, which usually lowers a radical's barriers, and can remove them."], "reacting_bonds": {"mechanism_searched": "The radical binds to the reacting Ge atom, and the bond parts. An attack on the bond's other atom is another step.", "site_and_mechanism": "directly", "bonds_to_form": ["Ge72–H76"], "bonds_to_break": ["Ge72–Si46"]}, "outcome": "No barrier was found along this path. DFT followed it to the reacted state. It starts 0.06 eV below the reactants apart, with the gas's nearest atom 2.7 Å from one of the surface's. The etchant was led in along one line, and was let go 1.8 Å from the atom at which it was aimed. From any point to a later one the energy rose by no more than 0.02 eV. The step's largest rise is from the path's end to the products apart. A free etchant may well be drawn to another atom first.", "values": [{"quantity": "barrier from the path's start to its end", "definition": "No saddle was found, in r²SCAN+rVV10. The other methods didn't test that.", "eV": {"r²SCAN+rVV10": 0.0}}, {"quantity": "largest rise", "definition": "Each method's own largest rise from one state to a later one, between the reactants and the products, among the states that it calculated. In r²SCAN+rVV10 it's from the path's end to the products apart.", "eV": {"r²SCAN+rVV10": 0.24, "CCSD(T) on a cluster": 0.28, "HSE06-D3(BJ)": 0.37, "rev-vdW-DF2": 0.27, "RPBE": 0.0, "ωB97M-V on a cluster": 0.29}, "agreement": "The slab's 3 methods with dispersion span 0.13 eV, or 54% of r²SCAN+rVV10's value.", "zero_point_term_to_add_eV": {"r²SCAN+rVV10": 0.0}}, {"quantity": "reaction energy", "definition": "The energy of the products apart less that of the reactants apart. It's negative where the step releases energy. The surface after was relaxed from this path's end, and may not be in its lowest form.", "eV": {"r²SCAN+rVV10": -0.76, "CCSD(T) on a cluster": -0.68, "HSE06-D3(BJ)": -0.56, "rev-vdW-DF2": -0.8, "RPBE": -1.21, "ωB97M-V on a cluster": -0.66}, "agreement": "The slab's 3 methods with dispersion agree on the sign, and span 0.24 eV, or 32% of r²SCAN+rVV10's value. RPBE, without dispersion, has the same sign as r²SCAN+rVV10.", "zero_point_term_to_add_eV": {"r²SCAN+rVV10": 0.18}}, {"quantity": "reaction energy before anything leaves", "definition": "The energy of the path's end less that of the reactants apart.", "eV": {"r²SCAN+rVV10": -1.0, "CCSD(T) on a cluster": -0.96, "HSE06-D3(BJ)": -0.93, "rev-vdW-DF2": -1.07, "RPBE": -1.12, "ωB97M-V on a cluster": -0.95}, "agreement": "The slab's 3 methods with dispersion agree on the sign, and span 0.14 eV, or 14% of r²SCAN+rVV10's value. RPBE, without dispersion, has the same sign as r²SCAN+rVV10.", "zero_point_term_to_add_eV": {"r²SCAN+rVV10": 0.19}}, {"quantity": "desorption energy of what leaves", "definition": "The energy of the products apart less that of the path's end. It includes the surface's relaxation afterwards, and no barrier to it was searched for.", "eV": {"r²SCAN+rVV10": 0.24, "CCSD(T) on a cluster": 0.28, "HSE06-D3(BJ)": 0.37, "rev-vdW-DF2": 0.27, "RPBE": -0.09, "ωB97M-V on a cluster": 0.29}, "agreement": "The slab's 3 methods with dispersion agree on the sign, and span 0.13 eV, or 54% of r²SCAN+rVV10's value. RPBE, without dispersion, has the opposite sign to r²SCAN+rVV10.", "zero_point_term_to_add_eV": {"r²SCAN+rVV10": 0.0}}], "notes": ["A separate search over sites and conformers found no product of this equation alone that lies more than 0.05 eV below this path's."], "states": {"about": "All of these are r²SCAN+rVV10's, unless a key names another method. An atom's number is its place in the cell, and a bonded neighbour is any atom within about 1.3 times the sum of the covalent radii, which at a saddle can be a mere contact. Energies count from the surface before the step, with any arriving gas far away. Stiff vibrations are the harmonic ones above 1300 cm⁻¹, of the atoms around the reacting bonds alone. An atom's moment is that within its Voronoi cell. A slab's gap and edges are those of the whole thin slab at its k-points, surface states and underside included, so they aren't the material's own. Those points omit Γ, so they can overstate even the slab's gap, and serve only to compare states. Where a molecule has no bound empty level, its LUMO is a state of its box. The dipole is the whole cell's, and is positive where its positive end is on top. Bader's charges are left out where their basins were doubtful, and on a slab with covalent bonds between like atoms, where their signs can mislead. Hirshfeld's are on another scale, and are usually several times smaller. ", "in_order": [{"state": "the surface before the step", "is": "a minimum", "lengths_Å": {"Ge72–Si46": 2.38}, "stiff_vibrations_per_cm": [2113, 2131], "bonded_neighbours_Å": {"Si46": "Si37 2.35, Si45 2.35, Si43 2.35, Ge72 2.38", "Ge72": "H74 1.53, H73 1.53, Cl75 2.18, Si46 2.38"}, "hirshfeld_charges_e": {"Si46": 0.0, "Ge72": 0.23}, "gap_eV": {"r²SCAN+rVV10": 1.43, "HSE06-D3(BJ)": 1.85}, "band_edges_from_the_vacuum_eV": {"r²SCAN+rVV10": {"highest_filled": -5.34, "lowest_empty": -3.91}, "HSE06-D3(BJ)": {"highest_filled": -5.58, "lowest_empty": -3.72}}, "dipole_e_Å": -0.18}, {"state": "the arriving gas", "is": "an atom of H", "bonded_neighbours_Å": {"H76": "none"}, "hirshfeld_charges_e": {"H76": 0.0}, "moments_muB": {"molecule": 1.0, "H76": 1.0}}, {"state": "the path's start", "is": "no minimum, but the outer end of the line along which the etchant was led", "energy_eV": -0.06, "lengths_Å": {"Ge72–H76": 3.57, "Ge72–Si46": 2.38}}, {"state": "the path's end", "is": "a minimum", "energy_eV": -1.0, "lengths_Å": {"Ge72–H76": 1.52, "Ge72–Si46": 3.42}, "stiff_vibrations_per_cm": [2144, 2164, 2165], "bonded_neighbours_Å": {"Si46": "Si37 2.33, Si45 2.33, Si43 2.33", "Ge72": "H74 1.52, H73 1.52, H76 1.52, Cl75 2.17", "H76": "Ge72 1.52"}, "hirshfeld_charges_e": {"Si46": 0.03, "Ge72": 0.28, "H76": -0.06}, "moments_muB": {"cell": 1.0, "Si46": 0.58}, "gap_eV": {"r²SCAN+rVV10": 1.03, "HSE06-D3(BJ)": 1.42}, "dipole_e_Å": -0.43}, {"state": "the surface after the step", "is": "a minimum", "bonded_neighbours_Å": {"Si46": "Si37 2.33, Si45 2.33, Si43 2.33"}, "hirshfeld_charges_e": {"Si46": 0.02}, "moments_muB": {"cell": 1.0, "Si46": 0.67}, "gap_eV": {"r²SCAN+rVV10": 1.12, "HSE06-D3(BJ)": 1.52}, "band_edges_from_the_vacuum_eV": {"r²SCAN+rVV10": {"highest_filled": -5.06, "lowest_empty": -3.94}, "HSE06-D3(BJ)": {"highest_filled": -5.3, "lowest_empty": -3.78}}, "dipole_e_Å": 0.0}, {"state": "the leaving gas", "is": "a molecule of GeH₃Cl", "lengths_Å": {"Ge72–H76": 1.52}, "stiff_vibrations_per_cm": [2164, 2183, 2184], "bonded_neighbours_Å": {"Ge72": "H73 1.52, H76 1.52, H74 1.52, Cl75 2.16", "H76": "Ge72 1.52"}, "hirshfeld_charges_e": {"Ge72": 0.33, "H76": -0.05}, "homo_lumo_gap_eV": {"r²SCAN+rVV10": 6.63, "HSE06-D3(BJ)": 7.33}}]}, "structures": {"about": "Positions in Å of the reacting groups and the atoms that hold them, with the vacuum along +z. The minima and saddles are r²SCAN+rVV10's. The slab is periodic in its plane, so two bonded atoms may be printed a cell apart.", "the path's start": "Si37 5.78 5.55 13.74; Si43 1.92 5.55 13.78; Si45 3.85 2.20 13.78; Si46 3.86 4.43 14.50; Ge72 4.03 4.54 16.86; H73 5.23 3.78 17.41; H74 4.01 5.97 17.42; Cl75 2.30 3.58 17.76; H76 1.65 6.65 18.49", "the path's end": "Si37 5.78 5.55 13.76; Si43 1.91 5.55 13.77; Si45 3.84 2.20 13.77; Si46 3.85 4.44 14.42; Ge72 3.50 4.17 17.81; H73 4.50 3.07 17.47; H74 4.05 5.56 17.56; Cl75 3.14 4.03 19.95; H76 2.15 3.95 17.14"}, "run_times": ["relaxations with the learned potential PET-MAD and D3(BJ) (75 atoms): 40 s on 8 vCPUs (AMD EPYC).", "search for the step's paths with the learned potential PET-MAD and D3(BJ) (76 atoms): 776 s on 16 vCPUs (AMD EPYC).", "starts for a second search with the learned potential PET-MAD and D3(BJ) (76 atoms): 88 s on 8 vCPUs (AMD EPYC).", "searches for saddles and their ends with a learned potential, and not DFT (76 atoms): 26 s on one shared H100.", "single points on a second search's paths with the learned potential PET-MAD and D3(BJ) (76 atoms): 35 s on 4 vCPUs (AMD EPYC).", "search for the lowest product with the learned potential PET-MAD and D3(BJ) (76 atoms): 72 s on 16 vCPUs (AMD EPYC).", "first guesses at the step's saddles with the learned potential PET-MAD and D3(BJ) (76 atoms): 88 s on 16 vCPUs (AMD EPYC).", "relaxations with a learned potential, and not DFT (71 atoms): 4 s on one shared H100.", "checks of the proposed structures with the learned potential PET-MAD and D3(BJ) (76 atoms): 26 s on 8 vCPUs (AMD EPYC).", "search for open lines to the bond with the learned potential PET-MAD and D3(BJ) (76 atoms): 372 s on 16 vCPUs (AMD EPYC).", "single points of a molecule or a capped cluster in HSE06-D3(BJ), ωB97M-V, r²SCAN+rVV10, in a triple-zeta basis, in PySCF, 6 runs (1 to 18 atoms): 7 to 319 s each on 8 vCPUs (AMD EPYC, Intel Xeon).", "CCSD(T) of a molecule or a capped cluster in a triple-zeta basis, with MP2 in a quadruple-zeta one, in PySCF, 4 runs (13 to 18 atoms): 181 to 2,125 s each on 16 vCPUs (AMD EPYC).", "CCSD(T) of a molecule or a capped cluster in a triple-zeta basis, with MP2 in a quadruple-zeta one, in PySCF, 2 runs (1 to 5 atoms): 4 to 18 s each on 8 vCPUs (AMD EPYC)."]}